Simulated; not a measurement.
{"formula": "C12H18BrN4O3Re", "space_group": "P-1", "property": "orbital make-up of the electronic states", "method": {"name": "r²SCAN+rVV10, with Löwdin's projections of the states", "program": "our DFT code", "known_error": "In our tests on 61 crystals, our DFT code and VASP agreed within 0.05 eV on a centre and 1 point on a share nine times in ten, but another choice of orbitals often changes a share by 10 to 60% of itself, and typically moves a centre by 0.1 eV, or by 0.3 for an early metal's d and 0.7 for a metal's p."}, "notes": ["Our DFT code projects the states on free atoms' orbitals, made orthogonal by Löwdin's method, and our own script averages over energy, so counts and shares are approximate.", "A shell's centre is the mean energy of the middle 80% of its filled states, over all its element's atoms, and its marks are the means around their 10% and 90% points. Its count includes its share of the bonds, so a formally empty shell has one too.", "What a shell has below the lowest energy that is counted, as in the 2s bands of N, O and F, is left out, so its count can be short.", "Energies are from the valence-band top, and states are counted down to −12 eV. A shell may have gaps between its marks, so its centre is a mean and needn't be a level. Weight in a distant band can pull a mark far out, and the centre too.", "The shares of the highest filled and the lowest empty state are means over any states that are degenerate with them. Those within 0.3 eV can differ, since a flatter band nearby can outweigh that state.", "The rest of the states lies in shells that aren't named, such as most elements' outer s, or in no orbital, as between the atoms. Most metals' empty p shells aren't projected on, so their neighbours' counts and shares take in part of that weight.", "These states are calculated without spin–orbit coupling, which would split Br 4p and Re 5d.", "The remaining notes are on the crystal's structure and ground state.", "In a crystal of molecules, the gap in r²SCAN+rVV10 was typically 35 to 45% narrower than by G₀W₀ in our tests."], "structure": {"cell": {"a": 8.543, "b": 9.008, "c": 10.378, "alpha": 90.13, "beta": 84.39, "gamma": 75.09}, "sites": [["N", "2i", 0.1101, 0.202, 0.1376], ["N", "2i", 0.3212, 0.954, 0.2942], ["N", "2i", 0.3621, 0.3463, 0.1468], ["N", "2i", 0.3626, 0.0882, 0.3166], ["H", "2i", -0.0124, 0.2528, 0.136], ["H", "2i", 0.0148, 0.014, 0.1032], ["H", "2i", 0.0691, 1.0072, 0.3383], ["H", "2i", 0.1233, 0.3711, 0.0008], ["H", "2i", 0.1572, 0.8357, 0.2487], ["H", "2i", 0.1773, 0.1828, 0.9334], ["H", "2i", 0.2254, 0.9787, 0.0589], ["H", "2i", 0.3234, 0.8073, 0.7251], ["H", "2i", 0.2979, 0.1798, 0.6648], ["H", "2i", 0.3266, 0.456, 0.1137], ["H", "2i", 0.2867, 0.8977, 0.5766], ["H", "2i", 0.3789, 0.6612, 0.1904], ["H", "2i", 0.4245, 0.2807, 0.9483], ["H", "2i", 0.4301, 0.1272, 0.0559], ["H", "2i", 0.4802, 0.3338, 0.1654], ["H", "2i", 0.4561, 0.7391, 0.5843], ["H", "2i", 0.4395, 0.4069, 0.7343], ["H", "2i", 0.3695, 0.6366, 0.3601], ["Re", "2i", 0.1849, 0.3116, 0.3083], ["C", "2i", 0.0369, 0.5049, 0.2808], ["C", "2i", 0.0272, 0.263, 0.432], ["C", "2i", 0.1274, 0.0335, 0.1328], ["C", "2i", 0.1608, 0.955, 0.2595], ["C", "2i", 0.1882, 0.2523, 0.0169], ["C", "2i", 0.2605, 0.4058, 0.4458], ["C", "2i", 0.3631, 0.2439, 0.0345], ["C", "2i", 0.3826, 0.8426, 0.6361], ["C", "2i", 0.4197, 0.1127, 0.6761], ["C", "2i", 0.4392, 0.6714, 0.2771], ["C", "2i", 0.4506, 0.8309, 0.2971], ["C", "2i", 0.4785, 0.9529, 0.6642], ["O", "2i", 0.0682, 0.7692, 0.4933], ["O", "2i", 0.0506, 0.3769, 0.736], ["O", "2i", 0.3026, 0.4649, 0.5304], ["Br", "2i", 0.2498, 0.6591, 0.9552]], "relaxed_in": "r²SCAN+rVV10", "starting_structure": "a measured one from the Crystallography Open Database"}, "values": {"filled_shells": {"N 2p": {"electrons_per_atom": 3.5, "centre_eV": -5.38, "lower_mark_eV": -9.5, "upper_mark_eV": -1.5}, "H 1s": {"electrons_per_atom": 0.6, "centre_eV": -5.39, "lower_mark_eV": -9.5, "upper_mark_eV": -2.9}, "Re 5d": {"electrons_per_atom": 5.8, "centre_eV": -2.03, "lower_mark_eV": -7.2, "upper_mark_eV": -0.1}, "C 2p": {"electrons_per_atom": 2.7, "centre_eV": -5.17, "lower_mark_eV": -8.4, "upper_mark_eV": -2.0}, "O 2p": {"electrons_per_atom": 4.5, "centre_eV": -5.58, "lower_mark_eV": -8.3, "upper_mark_eV": -2.1}, "Br 4p": {"electrons_per_atom": 5.7, "centre_eV": -0.44, "lower_mark_eV": -0.9, "upper_mark_eV": -0.3}}, "shares_within_0.3_eV_of_the_valence_band_top_percent": {"Re 5d": 40, "C 2p": 17, "Br 4p": 16, "O 2p": 16, "N 2p": 7, "H 1s": 1, "the rest": 1}, "shares_within_0.3_eV_of_the_conduction_band_bottom_percent": {"C 2p": 55, "O 2p": 20, "Re 5d": 6, "N 2p": 6, "H 1s": 3, "the rest": 10}, "shares_of_the_highest_filled_state_percent": {"Re 5d": 39, "C 2p": 24, "O 2p": 16, "N 2p": 10, "Br 4p": 7, "H 1s": 2, "the rest": 1}, "shares_of_the_lowest_empty_state_percent": {"C 2p": 53, "O 2p": 19, "N 2p": 8, "Re 5d": 6, "H 1s": 4, "the rest": 10}}, "ground_state": {"method": "r²SCAN+rVV10", "program": "our DFT code", "energy_above_hull_meV_per_atom": 156, "magnetic_order": "none"}, "notes_on_the_results": {"notes": ["The remaining notes are on the crystal's structure and ground state.", "Its volume ends 5% smaller than in the measured structure from which it began. The calculation leaves out thermal and zero-point expansion."]}, "run_times": {"this_property": ["Our DFT code, r²SCAN+rVV10 single point with density of states (78 atoms, 3×3×3 k-mesh, 294-point k-mesh for the density of states): 6.5 min on 16 vCPUs (Intel Xeon)."]}}